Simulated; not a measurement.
{"formula": "TaMoS4", "space_group": "Cmm2", "property": "band gap", "method": {"name": "HSE06, without phonons or spin–orbit coupling", "program": "dft", "known_error": "We have no test on such magnets, and in our tests on 44 magnetic insulators of 3d metals HSE06 missed the measured gap by 0.7 eV on average."}, "notes": ["Whether the gap is direct is judged in the zone of the magnetic cell, which is twice as large as the crystal's primitive cell and folds its bands.", "HSE06 with spin–orbit coupling isn't set up here for magnets.", "Spin–orbit coupling, which is left out, may change this gap.", "An atomic sphere holds only a third to three quarters of a 4d or 5d ion's spin.", "The remaining notes are on the crystal's structure and ground state.", "r²SCAN+rVV10 can choose the wrong magnetic order, or give one to a crystal that really has none."], "caution": "Some of these results are doubtful; see the notes after them.", "values": {"band_gap_eV": 0.55, "gap_type": "indirect", "least_direct_gap_eV": 0.75, "band_gap_with_spin_orbit_eV": null, "sizes_of_the_largest_moments_within_atomic_spheres_μB": {"Mo": 0.39}}, "structure": {"cell": {"a": 3.268, "b": 12.354, "c": 5.647}, "sites": [["Ta", "2a", 0, 0, 0], ["Mo", "2b", 0, 0.5, 0.4913], ["S", "4e", 0, 0.1235, 0.6582], ["S", "4e", 0, 0.3737, 0.1638]], "relaxed_in": "r²SCAN+rVV10", "starting_structure": "a calculated one from the Open Quantum Materials Database"}, "ground_state": {"method": "r²SCAN+rVV10", "program": "dft", "energy_above_hull_meV_per_atom": 14, "band_gap_eV": 0.08, "band_gap_with_spin_orbit_eV": 0.0, "magnetic_order": "antiferromagnetic"}, "notes_on_the_results": {"notes": ["HSE06 can hold up moments and open a false gap in a compound of a 4d or 5d metal that is really a metal, as many ruthenates and molybdates are.", "The remaining notes are on the crystal's structure and ground state.", "Another structure of this formula, one from the Materials Project in space group Pm, lies 6 meV per atom below the crystal."]}, "run_times": {"this_property": ["HSE06 single point with band energies, 6 runs (12 atoms, 30 k-points, spin-polarised): from 31 s (bands at 8 k-points) to 56 s (bands at 15 k-points) on 16 vCPUs, summing to 4.0 min.", "PBEsol+U single point, 2 runs (12 atoms, 18 k-points, spin-polarised): 15 to 16 s each on 4 vCPUs (Intel Xeon).", "PBEsol+U search for the lowest filling of the orbitals (12 atoms, 18 k-points, spin-polarised, light settings): 45 s on 4 vCPUs (Intel Xeon).", "Together these used 70 vCPU-minutes."]}}